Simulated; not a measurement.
{"formula": "Li6ZnI8", "space_group": "Fm-3m", "property": "spin–orbit splittings at the band edges", "method": {"name": "r²SCAN with spin–orbit coupling", "program": "dft", "known_error": "In our tests on 11 semiconductors with no atom heavier than tellurium, r²SCAN's split-off energies were typically 5% under the measured ones (in Carrier and Wei, arXiv:cond-mat/0403409), while its gaps are usually too narrow, and its spin splittings have had only one test against measurement (Sakano et al., arXiv:1205.3005)."}, "notes": ["The bands, and so the gap, were made self-consistent with spin–orbit coupling, with no atom moved.", "The crystal has an inversion, which with time reversal keeps every level twofold, so no band's spins are split.", "The remaining notes are on the crystal's structure and ground state.", "The gap of a halide in r²SCAN+rVV10 is typically 25 to 35% too narrow, by our tests.", "With spin–orbit coupling a gap in r²SCAN+rVV10 is usually too narrow, so it needn't be nearer the real one than the gap without."], "structure": {"cell": {"a": 11.858}, "sites": [["Li", "24d", 0, 0.25, 0.25], ["Zn", "4a", 0, 0, 0], ["I", "8c", 0.25, 0.25, 0.25], ["I", "24e", 0.2418, 0, 0]], "relaxed_in": "r²SCAN+rVV10", "starting_structure": "a calculated one from the Open Quantum Materials Database"}, "values": {"r²SCAN_gap_without_the_coupling_eV": 2.53, "r²SCAN_gap_with_the_coupling_eV": 2.25, "valence_top_at": "Γ", "conduction_bottom_at": "Γ", "valence_spin_splitting_meV": 0, "valence_spin_splitting_coefficient_α_eV_Å": 0, "conduction_spin_splitting_meV": 0, "conduction_spin_splitting_coefficient_α_eV_Å": 0}, "ground_state": {"method": "r²SCAN+rVV10", "program": "dft", "energy_above_hull_meV_per_atom": 24, "magnetic_order": "none"}, "notes_on_the_results": {"notes": ["Without the coupling, neither edge is a threefold level that lies clear of the other bands, so no split-off energy is given."]}, "run_times": {"this_property": ["r²SCAN single point, 2 runs (15 atoms): 6 s (3×3×3 k-mesh) and 18 s (5×5×5 k-mesh) on 4 vCPUs (Intel Xeon).", "r²SCAN single point with band energies, 2 runs (15 atoms, 3×3×3 k-mesh): 8 s (bands at 9 k-points) and 18 s (bands at 22 k-points) on 4 vCPUs (Intel Xeon).", "r²SCAN+SOC single point with band energies (15 atoms, 3×3×3 k-mesh, with a search for the band edges over many further k-points): 14 s on 16 vCPUs (Intel Xeon).", "Together these used 7.1 vCPU-minutes."]}}